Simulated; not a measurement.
{"formula": "MgHgCd2S4", "space_group": "I-42m", "property": "point defect", "of": {"defect": "In on Cd's site"}, "method": {"name": "r²SCAN+rVV10 supercell at one k-point, searched from several starting structures in PBEsol, corrected for its size, and set against HSE06's band edges", "program": "VASP 6.6.1, with our DFT code for the band edges and the permittivity, and pydefect 0.10.1 for the correction", "known_error": "Twenty donors' levels were 0.15 eV from measured ones on average, but the seven deeper than 0.1 eV were 0.4 off and the worst 1.4; formation energies were 0.5 eV off for Schottky and Frenkel pairs, nearly all in halides, and a like calculation of neutral oxygen vacancies was 0.8 eV off."}, "notes": ["Charges from +1 to −1 were calculated, in a supercell of 48 atoms whose images lie 10.9 Å apart. There, at one mean-value k-point, away from Γ, VASP relaxed nine defect structures with PBEsol, and then, with r²SCAN+rVV10, the best at each charge that the defect held. A relaxation stops, often at its first step in the second functional, once it is predicted to gain under 4 meV more in the first or 8 meV in the second, and that gain is counted. One that runs out of steps may have up to 50 meV left. The size correction (after Kumagai and Oba) uses a static permittivity of 9.7 to 10.7 by axis.", "Only the nearest neighbours are listed, so longer bonds may be left out.", "The remaining notes are on the crystal's structure and ground state.", "The gap in r²SCAN+rVV10 is typically 20 to 30% too narrow, by our tests."], "caution": "Some of these results are doubtful; see the notes after them.", "structure": {"cell": {"a": 5.8, "c": 11.644}, "sites": [["Mg", "2a", 0, 0, 0], ["Hg", "2b", 0, 0, 0.5], ["Cd", "4d", 0, 0.5, 0.25], ["S", "8i", 0.2409, 0.2409, 0.1227]], "relaxed_in": "r²SCAN+rVV10", "starting_structure": "a calculated one from the Alexandria database"}, "values": {"host_band_gap_eV": 2.21, "stable_charges": [1, 0], "transition_levels": [{"charges": "+1/0", "above_valence_band_eV": 2.19, "below_conduction_band_eV": 0.03, "kind": "shallow donor"}], "formation_energy_with_fermi_level_at_valence_band_top_eV": {"+1": -1.34, "0": 0.85}, "formation_energy_with_fermi_level_in_mid_gap_eV": -0.23, "growth_for_these_energies": {"favours_the_defect": "most", "chemical_potentials_from_elements_at_0_K_eV": {"In": -1.36, "Cd": -1.09}, "in_equilibrium_with": ["the phases into which the crystal would decompose, in its place", "elemental Hg", "solid HgS from the Materials Project", "solid MgS from the Materials Project", "solid CdIn₂S₄ from the Materials Project"]}}, "ground_state": {"method": "r²SCAN+rVV10", "program": "our DFT code", "energy_above_hull_meV_per_atom": 29, "magnetic_order": "none"}, "notes_on_the_results": {"notes": ["Aligned by the mean electrostatic potential, HSE06's valence-band top lies 0.38 eV below r²SCAN+rVV10's, and its conduction-band bottom 0.25 eV above r²SCAN+rVV10's, whose gap is 1.59 eV with the supercell's settings. These values leave out spin–orbit coupling, which hardly changes the ground state's gap. Unless it is said below, a deep level stays put while those edges move, so its depth changes by that edge's shift.", "The level (+1/0) is shallow: no deeper state of its electron was found by a search that began in PBEsol, and a hydrogen-like model with a calculated band mass of 0.19 free-electron masses binds it by roughly 0.026 eV.", "At a charge of +1, it has 4 S at 2.46 Å, where Cd had 4 S at 2.53 Å.", "These energies put the crystal 29 meV per atom above its competing phases of other formulas, which is within the functional's error, so it is taken as level with them, which narrows the chemical potentials' range or fixes them.", "These further numbers aren't settled. A state at a charge of 0 isn't counted, since some of the charge is in a band. If it is counted, then by r²SCAN+rVV10's own states, at +1, 0 and −1, (+1/0) lies 0.62 eV inside the conduction band. A carrier in a wide orbital is counted from its band edge there, and moves with it from r²SCAN to HSE06. The energy of so spread an electron depends on the cell. At its one k-point, the perfect crystal's lowest empty level lies 0.89 eV above the conduction-band bottom.", "With the Fermi level at the valence-band top, the formation energy is 4.25 eV at a charge of −1. By these runs that charge is never stable, and in a larger cell the defect may not keep it.", "With the Fermi level less than 1.34 eV above the valence-band top its energy is below zero, so it would form until it had pushed the Fermi level back."]}, "run_times": {"this_property": ["Our DFT code, r²SCAN single point, 2 runs (8 atoms): 6 s (75 k-points) and 14 s (200 k-points) on 4 vCPUs (Intel Xeon 6975P-C).", "Our DFT code, r²SCAN single point with band energies, 3 runs (8 atoms): from 8 s (75 k-points, bands at 3 k-points) to 12 s (75 k-points, bands at 49 k-points) on 4 vCPUs, summing to 30 s.", "Our DFT code, HSE06 single point (8 atoms, 75 k-points): 26 s on 16 vCPUs (AMD EPYC).", "Our DFT code, r²SCAN DFPT Γ-point phonons, permittivity and Born charges with their ground state (8 atoms, 75 k-points, further k-points of its own for the field's response): 33 s on 16 vCPUs (AMD EPYC).", "pydefect, finite-size charge corrections, 14 runs: 2 to 3 s each on 4 vCPUs, summing to 29 s.", "Its runs, timed or not, include those on the perfect crystal, and any on an element, but not those behind its hull of competing phases."]}}